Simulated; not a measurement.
{"formula": "Ca5Ag2Al", "space_group": "I4/mcm", "property": "relaxed structure and formation energy", "method": {"name": "r²SCAN", "program": "dft", "known_error": "On alloys and other crystals with few anions or none in our tests, it missed measured formation enthalpies by 0.05 eV per atom and volumes by 1.5% on average. Its competing phases and elements may have used any of our builds. Put on one zero, their energies agreed within 0.13 meV per atom in nine of ten, but about one magnetic run in fifty ended in another state."}, "notes": ["A learned potential took the relaxation's first steps, and DFT finished it. No distortion of lower symmetry was looked for, except any that an order of spins or orbitals brings, so the crystal may be unstable against one.", "The hull is built from a list of measured and predicted phases of these elements, in the same method. Most of those were relaxed by a learned potential and then loosely by DFT, which in a few left the potential's cell as it was.", "In our tests the cohesive energies of 22 transition metals missed by 0.4 eV per atom on average, and a compound carries its elements' errors in proportion.", "The states at the Fermi level are averaged over about 0.1 eV.", "A label such as Ca1 counts that element's sites, in the structure's order.", "The formation energy is relative to fcc Ca, fcc Ag and fcc Al.", "Our list of phases has no other structure of this formula, so none was compared."], "values": {"formation_energy_eV_per_atom": -0.252, "energy_above_hull_meV_per_atom": 0, "cohesive_energy_eV_per_atom": 2.72, "band_gap_eV": 0.0, "states_at_fermi_level_per_eV_per_atom": 0.58, "unenhanced_sommerfeld_coefficient_mJ_per_K2_per_mol_of_atoms": 1.37, "density_g_per_cm3": 3.08, "volume_Å3_per_atom": 29.85, "magnetic_order": "none", "dimensions_of_bonding": 3, "is_polar": false, "nearest_neighbours_Å": {"Ag–Ag": 2.8, "Ca–Ag": 3.17, "Ca–Al": 3.36}, "neighbours": {"Ca1": "4 Ag at 3.19 Å, 8 Ca at 3.67 Å and 2 Al at 3.69 Å", "Ca2": "3 Ag (1 at 3.17 and 2 at 3.21 Å), 2 Al at 3.36 Å and 4 Ca (1 at 3.59, 2 at 3.67 and 1 at 3.89 Å)", "Ag": "1 Ag at 2.80 Å and 8 Ca (2 at 3.17, 2 at 3.19 and 4 at 3.21 Å)", "Al": "10 Ca (8 at 3.36 and 2 at 3.69 Å)"}, "lowest_mixture_of_other_formulas": [{"formula": "Ca5Ag3", "space_group": "I4/mcm", "share_of_atoms": 0.667, "formation_energy_eV_per_atom": -0.257, "structure_is_from": "the Materials Project"}, {"formula": "Ca8Al3", "space_group": "P-1", "share_of_atoms": 0.213, "formation_energy_eV_per_atom": -0.185, "structure_is_from": "the Materials Project"}, {"formula": "Ca4Al5", "space_group": "P6_3/mmc", "share_of_atoms": 0.12, "formation_energy_eV_per_atom": -0.315, "structure_is_by_analogy": true}], "energy_above_that_mixture_meV_per_atom": -3}, "structure": {"cell": {"a": 8.044, "c": 14.765}, "sites": [["Ca", "4c", 0, 0, 0], ["Ca", "16l", 0.1711, 0.6711, 0.1449], ["Ag", "8h", 0.3771, 0.8771, 0], ["Al", "4a", 0, 0, 0.25]], "relaxed_in": "r²SCAN", "before_relaxation": {"source": "a calculated one from the Alexandria database", "space_group": "I4/mcm", "cell": {"a": 8.058, "c": 14.759}, "sites": [["Ca", "4c", 0, 0, 0], ["Ca", "16l", 0.1698, 0.6698, 0.1462], ["Ag", "8h", 0.3749, 0.8749, 0], ["Al", "4a", 0, 0, 0.25]]}}, "notes_on_the_results": {"notes": ["The relaxed crystal is itself among the listed phases, one from Alexandria.", "No lower state came from starting with parallel or opposed spins."]}, "run_times": {"relaxation_and_ground_state": ["The learned potential PET-MAD, first guess at the structure, which DFT may not use (16 atoms): 10 s on 4 vCPUs (AMD EPYC).", "r²SCAN single point, 6 runs (16 atoms): from 9 s (75 k-points, light settings) to 43 s (3×3×3 k-mesh, spin-polarised) on 4 vCPUs (AMD EPYC), summing to 2.4 min.", "r²SCAN single point, 4 runs (16 atoms, 75 k-points, spin-polarised, light settings): 20 to 57 s each on 16 vCPUs (AMD EPYC), summing to 2.5 min.", "r²SCAN relaxation (16 atoms, 5×5×5 k-mesh, 5 steps): 15 s on 16 vCPUs (AMD EPYC).", "r²SCAN single point with band energies (16 atoms, 5×5×5 k-mesh, bands at 61 k-points): 16 s on 16 vCPUs (AMD EPYC).", "Together these used 58 vCPU-minutes."]}}